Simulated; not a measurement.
{"formula": "NaI", "space_group": "Fm-3m", "property": "quasiparticle band gap", "method": {"name": "G₀W₀ from r²SCAN, without phonons or spin–orbit coupling, but for the values that name the coupling", "program": "dft", "known_error": "In our tests on 16 semiconductors with heavy atoms, none an oxide, G₀W₀ from r²SCAN missed the measured band gap by 0.2 eV on average without spin–orbit coupling, and by 0.13 with it."}, "notes": ["For the gap with spin–orbit coupling, each band edge is moved as the coupling moves it in r²SCAN.", "Excitons absorb light below this gap: in our calculations on halides by 0.1 eV in a network with a narrow gap, as in PbI₂, and by 0.5 to 2.3 eV where the gap is wide or the complexes are separate, as in NaCl, LiF and Cs₂TiBr₆.", "The DFT code gives the quasiparticle levels, and our own scripts extrapolate them in plane waves and k-points and interpolate them onto a denser mesh of k-points."], "values": {"band_gap_eV": 6.23, "gap_type": "direct", "valence_top_at": "Γ", "conduction_bottom_at": "Γ", "least_direct_gap_eV": 6.23, "numerical_error_eV": 0.06, "quasiparticle_weight_at_valence_top": 0.81, "quasiparticle_weight_at_conduction_bottom": 0.85, "gap_between_the_same_states_in_r²SCAN_eV": 4.54, "gap_between_the_same_states_with_bare_exchange_eV": 10.8, "band_gap_with_spin_orbit_eV": 5.89, "least_direct_gap_with_spin_orbit_eV": 5.89}, "measured": ["The measured band gap is 5.9 eV, at 300 K, taken here to be of the form with space group Fm-3m (quoted by Mishra and Makov, Materials, 2022).", "A measured gap includes the effects of vibrations and of spin–orbit coupling, which usually narrow it, and an optical one is lower again by the exciton's binding. Where the gap is indirect, a value that isn't said to be direct or indirect may be the lowest direct gap.", "Measured: band gap 5.9 eV (300 K, Tl-activated scintillator).", "Measured: band gap 5.9 eV (rock salt, mostly low-temperature values).", "Measured: band gap 5.9 eV."], "structure": {"cell": {"a": 6.396}, "sites": [["Na", "4a", 0, 0, 0], ["I", "4b", 0.5, 0.5, 0.5]], "relaxed_in": "r²SCAN+rVV10", "starting_structure": "a measured one from the Crystallography Open Database"}, "ground_state": {"method": "r²SCAN+rVV10", "program": "dft", "energy_above_hull_meV_per_atom": 0, "band_gap_eV": 4.47, "band_gap_with_spin_orbit_eV": 4.13, "magnetic_order": "none"}, "notes_on_the_results": {"notes": ["G₀W₀ starts from r²SCAN without rVV10, whose gap on this structure is 4.54 eV.", "On 64 k-points, with the screening and the empty bands cut off at 100 eV, G₀W₀'s gap is an unconverged 6.09 eV. Extrapolating the mesh, from 27 and 64 points, changes that by +0.04 eV. Extrapolating the basis, by runs with harder PAW files and cutoffs of up to 600 eV on a coarser mesh, changes it by +0.10 eV. The numerical error is about ±0.06 eV, mostly from the basis.", "The paper that quotes that gap has it only as the heading of a column, which also lists two silver halides' gaps at about the values that optical absorption gives at 4.2 K (Joesten, thesis, 1966)."]}, "run_times": {"this_property": ["G₀W₀@r²SCAN quasiparticle energies with their ground state, 5 runs (2 atoms): from 6 s (2×2×2 k-mesh, 162 bands, 100 eV screening cutoff) to 27 s (2×2×2 k-mesh, 1,201 bands, 400 eV screening cutoff) on 4 vCPUs (Intel Xeon), summing to 62 s.", "G₀W₀@r²SCAN quasiparticle energies with their ground state (2 atoms, 2×2×2 k-mesh, 2,196 bands, 600 eV screening cutoff): 20 s on 16 vCPUs (Intel Xeon).", "r²SCAN+rVV10 single point with band energies (2 atoms, 5×5×5 k-mesh, bands at 7 k-points): 5 s on 4 vCPUs (Intel Xeon).", "r²SCAN single point, 2 runs (2 atoms): 3 s (5×5×5 k-mesh) and 4 s (8×8×8 k-mesh) on 4 vCPUs (AMD EPYC).", "r²SCAN single point with band energies, 2 runs (2 atoms, 5×5×5 k-mesh): 3 s (bands at 47 k-points) and 4 s (bands at 2 k-points) on 4 vCPUs (AMD EPYC).", "r²SCAN+SOC single point with band energies (2 atoms, 5×5×5 k-mesh, with a search for the band edges over many further k-points): 6 s on 4 vCPUs (Intel Xeon).", "Together these used 11 vCPU-minutes."]}}